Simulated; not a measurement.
{"formula": "Cu2ZrGa", "space_group": "Fm-3m", "property": "Bader charges", "method": {"name": "r²SCAN, with Bader's analysis of the density", "program": "our DFT code", "known_error": "In our tests on over 100 crystals, our DFT code's and VASP's mean charges of an element differed by 0.01 e in the median, and by about 0.3 e at most, in perchlorates, where our DFT code's match a calculation with all the electrons."}, "notes": ["A Bader charge is not an oxidation state: in a salt it's usually smaller, and in an alloy it also counts how the atoms share the space.", "Our own script averages the atoms' charges, and gives any maximum of the density on a bond between two like atoms of a non-metal or metalloid to those atoms.", "Electrons between the atoms, as in an electride, count as an atom's unless the density has a maximum there."], "structure": {"cell": {"a": 6.18}, "sites": [["Cu", "8c", 0.25, 0.25, 0.25], ["Zr", "4a", 0, 0, 0], ["Ga", "4b", 0.5, 0.5, 0.5]], "relaxed_in": "r²SCAN", "starting_structure": "a calculated one from the Alexandria database"}, "values": {"mean_charges_e": {"Cu": -0.63, "Zr": 1.48, "Ga": -0.22}, "mean_basin_volumes_Å3": {"Cu": 14.8, "Zr": 13.6, "Ga": 15.8}}, "ground_state": {"method": "r²SCAN", "program": "our DFT code", "energy_above_hull_meV_per_atom": 61, "magnetic_order": "none"}, "notes_on_the_results": {"notes": ["The remaining notes are on the crystal's structure and ground state.", "Another structure of this formula, one from Alexandria in space group P6_3/mmc, lies 40 meV per atom below the crystal."]}, "run_times": {"this_property": ["Our DFT code, r²SCAN single point with Bader charges (4 atoms, 15×15×15 k-mesh): 15 s on 4 vCPUs (Intel Xeon)."]}}